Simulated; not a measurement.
{"formula": "NiRu2Al3", "space_group": "Cmmm", "property": "Mössbauer parameters", "of": {"nucleus": "99Ru"}, "method": {"name": "r²SCAN", "program": "dft", "known_error": "In our tests its isomer shifts missed 11 measured ones by 0.06 mm/s on average, of a range of 1.9."}, "notes": ["The parameters are for atoms at rest. Velocities are for the γ ray of 89.4 keV. The coupling is eQVzz, for the excited level's tabulated quadrupole moment Q of +231 mb (Stone, IAEA, INDC(NDS)-0833, 2021).", "The isomer shift is against Ru metal, from the density at the nucleus by a straight line that is fitted to the measured shifts of 11 sites. Four of those are complex ions, which we calculated in salts of our own choice. We haven't compared this nucleus's calculated couplings with measured ones."], "values": {"sites": {"Ru": {"isomer_shift_mm_per_s": -0.41, "quadrupole_coupling_mm_per_s": -0.13, "Vzz_1e21_V_per_m2": -1.71, "asymmetry": 0.13, "Vzz_axis": "along c"}}}, "structure": {"cell": {"a": 4.105, "b": 12.364, "c": 3.023}, "sites": [["Ni", "2a", 0, 0, 0], ["Ru", "4i", 0, 0.3393, 0], ["Al", "2c", 0.5, 0, 0.5], ["Al", "4j", 0, 0.1682, 0.5]], "relaxed_in": "r²SCAN", "starting_structure": "a calculated one from the Alexandria database"}, "ground_state": {"method": "r²SCAN", "program": "dft", "energy_above_hull_meV_per_atom": 0, "magnetic_order": "none"}, "notes_on_the_results": {"notes": ["By Löwdin's projections, Ru's d orbitals hold 7.70 electrons, and dxy + dx²−y² − (dxz + dyz)/2 − dz² is +0.04, with z along the axis of Vzz. These counts move charge from anions to cations, so they compare only between sites with like neighbours, and to about 0.03 electron. A positive imbalance makes Vzz more positive, but uneven p orbitals, which aren't counted, often outweigh it."]}, "run_times": {"this_property": ["r²SCAN single point with electric field gradients (6 atoms, 5,100 k-points): 14 s on 16 vCPUs (AMD EPYC).", "r²SCAN single point with electric field gradients (6 atoms, 2,496 k-points): 24 s on 4 vCPUs (AMD EPYC).", "r²SCAN single point (6 atoms, 1,056 k-points): 17 s on 4 vCPUs (AMD EPYC).", "Together these used 6.5 vCPU-minutes."]}}